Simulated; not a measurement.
{"formula": "RbNdTe4", "space_group": "P4/nbm", "property": "Bader charges", "method": {"name": "r²SCAN+rVV10, with Bader's analysis of the density", "program": "our DFT code", "known_error": "In our tests on ten compounds of lanthanides with 4f in the core, our DFT code's charge on the lanthanide was 0.03 to 0.08 e higher than VASP's, and no other element's differed by more."}, "notes": ["A Bader charge is not an oxidation state: in a salt it's usually smaller, and in an alloy it also counts how the atoms share the space.", "Our own script averages the atoms' charges, and gives any maximum of the density on a bond between two like atoms of a non-metal or metalloid to those atoms.", "The values leave out spin–orbit coupling.", "The remaining notes are on the crystal's structure and ground state.", "Nd is calculated as trivalent, with its 4f electrons held in the core, so their moment and levels are left out. Its PAW file is pslibrary's, regenerated with an added f projector that was set by agreement with VASP.", "Without spin–orbit coupling, a narrow gap in r²SCAN+rVV10 of a compound of Sb, Te, Hg or Tl can be too wide as well as too narrow.", "The ground state's values with spin–orbit coupling are our DFT code's without it, plus the changes that VASP finds in r²SCAN, since our DFT code can't add it with our PAW files that hold 4f electrons in the core."], "values": {"mean_charges_e": {"Rb": 0.79, "Nd": 1.71, "Te": -0.63}, "mean_basin_volumes_Å3": {"Rb": 29.8, "Nd": 20.9, "Te": 41.7}}, "structure": {"origin_choice": 2, "cell": {"a": 6.939, "c": 9.04}, "sites": [["Rb", "2a", 0.25, 0.25, 0], ["Nd", "2b", 0.25, 0.25, 0.5], ["Te", "8m", 0.1076, 0.8924, 0.2904]], "relaxed_in": "r²SCAN+rVV10", "starting_structure": "a measured one from the Crystallography Open Database"}, "ground_state": {"method": "r²SCAN+rVV10", "program": "our DFT code", "energy_above_hull_meV_per_atom": 0, "magnetic_order_without_4f_moments": "none"}, "run_times": {"this_property": ["Our DFT code, r²SCAN+rVV10 single point with Bader charges (12 atoms, 96 k-points): 40 s on 4 vCPUs (AMD EPYC)."]}}